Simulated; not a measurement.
{"formula": "Nb2Se9", "space_group": "P-1", "property": "vacancy", "of": {"defect": "Se vacancy", "charge": 0}, "method": {"name": "r²SCAN+rVV10 supercell, relaxed in a fixed cell", "program": "dft", "known_error": "In 25 pure metals the vacancy's energy was 0.3 eV from the measured one on average and up to 1.1 eV off, and five vacancies other than O's in compounds with a gap were 0.2 to 1.1 eV too low; no alloy or metallic compound was checked, and of magnetic compounds only two oxides, whose O vacancies were 0.3 and 0.9 eV too high."}, "notes": ["Only the neutral defect was calculated, though in a crystal with a gap a charged one may cost less.", "An element's sites are numbered in the order in which the structure lists them."], "caution": "The crystal's structure or ground state is in some doubt; see the notes after the results.", "structure": {"cell": {"a": 8.213, "b": 8.351, "c": 8.464, "alpha": 98.83, "beta": 94.66, "gamma": 91.96}, "sites": [["Nb", "2i", 0.0838, 0.1375, 0.1023], ["Nb", "2i", 0.4109, 0.4022, 0.3626], ["Se", "2i", 0.0515, 0.5936, 0.7793], ["Se", "2i", 0.0759, 0.8405, 0.1747], ["Se", "2i", 0.1089, 0.2878, 0.4146], ["Se", "2i", 0.1666, 0.0258, 0.8104], ["Se", "2i", 0.2303, 0.4265, 0.0884], ["Se", "2i", 0.311, 0.6824, 0.5046], ["Se", "2i", 0.4046, 0.0954, 0.1913], ["Se", "2i", 0.4646, 0.3039, 0.6445], ["Se", "2i", 0.4734, 0.6889, 0.917]], "relaxed_in": "r²SCAN+rVV10", "starting_structure": "a calculated one from the Materials Project"}, "values": {"formation_energy_with_its_atom_put_in_its_element_eV": null, "element_as": null, "change_of_net_moment_muB": null}, "ground_state": {"method": "r²SCAN+rVV10", "program": "dft", "energy_above_hull_meV_per_atom": 0, "magnetic_order": "none"}, "notes_on_the_results": {"notes": ["Its energy isn't settled. Of the 45 atoms over 5.0 Å away, it moves 1 by more than the 0.5 Å that is allowed. The largest such move is Se's 0.72 Å, so the supercell may be too small for it, or the crystal unstable. In a supercell of 66 atoms that repeats every 11.9 Å, the calculation gave 0.73 eV for the vacancy on Se9, against trigonal Se (space group P3_121). A lone vacancy's energy in this crystal may be very different, so nothing here counts as a value. A learned potential (PET-OMat) gave DFT its first guess.", "The remaining notes are on the crystal's structure and ground state.", "At its size, the gap in r²SCAN+rVV10 is typically 20 to 40% too narrow, by our tests, and can be under half the real one."]}, "run_times": {"this_property": ["The learned potential PET-OMat, relaxations of a supercell with a vacancy (65 atoms, 9 defect positions): 1.9 min on 16 vCPUs (AMD EPYC).", "r²SCAN+rVV10 relaxation in a fixed cell, 22 runs (8 k-points): from 96 s (65 atoms, 7 steps) to 3.8 min (65 atoms, 14 steps) on 16 vCPUs (AMD EPYC), summing to 56 min.", "r²SCAN+rVV10 single point, 58 runs: from 10 s (22 atoms, 24 k-points) to 3.0 min (65 atoms, 8 k-points, spin-polarised) on 16 vCPUs (AMD EPYC), summing to 89 min.", "Together these used 39 vCPU-hours.", "Its runs, timed or not, include those on the perfect crystal, but not any shared ones behind its element's energy."]}}